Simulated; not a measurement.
{"formula": "PtIrTe6", "space_group": "R-3", "property": "electric field gradients and quadrupole couplings", "method": {"name": "r²SCAN+rVV10", "program": "dft", "known_error": "These runs use's own PAW data, which differ from the ground state's."}, "notes": ["The gradients are for atoms at rest. Vzz is the tensor's principal value of largest size. A coupling is the size of eQVzz/h, for the isotope's tabulated quadrupole moment Q (Stone, IAEA, INDC(NDS)-0833, 2021).", "Spin–orbit coupling is left out, which can move the gradients at and beside Pt, Ir and Te. In our tests it moved some heavy elements' by next to nothing, and Bi's in Bi₂Se₃ by over half.", "We haven't compared a gradient at Pt with measurement, so the known error doesn't cover it."], "caution": "Some of these results are doubtful; see the notes after them.", "values": {"sites": {"Pt": {"Vzz_1e21_V_per_m2": -2.6, "asymmetry": 0.0}, "Ir": {"Vzz_1e21_V_per_m2": -3.4, "asymmetry": 0.0, "Vzz_axis": "along c", "isotope": "191Ir", "quadrupole_coupling_size_MHz": 67.2, "highest_NQR_line_MHz": 33.6}, "Te": {"Vzz_1e21_V_per_m2": -18.7, "asymmetry": 0.4}}}, "structure": {"cell": {"a": 6.579, "c": 16.162}, "sites": [["Pt", "3a", 0, 0, 0], ["Ir", "3b", 0, 0, 0.5], ["Te", "18f", 0.0055, 0.3029, 0.2499]], "relaxed_in": "r²SCAN+rVV10", "starting_structure": "a calculated one from the Alexandria database"}, "ground_state": {"method": "r²SCAN+rVV10", "program": "dft", "energy_above_hull_meV_per_atom": 85, "magnetic_order": "none"}, "notes_on_the_results": {"notes": ["By Löwdin's projections in the DFT code, Ir's d orbitals hold 8.11 electrons, and dxy + dx²−y² − (dxz + dyz)/2 − dz² is −0.10, with z along the axis of Vzz. These counts move charge from anions to cations, so they compare only between sites with like neighbours, and to about 0.03 electron. A positive imbalance makes Vzz more positive, but uneven p orbitals, which aren't counted, often outweigh it.", "The gradient at Pt is what is left of large parts that cancel.", "The gradient at Ir is less sure than the known error says.", "At Pt and Te, a coarser mesh of k-points may change the gradient by up to a quarter, or by 0.04 × 10²¹ V/m² where it is small."]}, "run_times": {"this_property": ["r²SCAN+rVV10 single point with electric field gradients (8 atoms, 2,000 k-points): 62 s on 16 vCPUs (Intel Xeon).", "r²SCAN+rVV10 single point with electric field gradients on a coarser k-mesh as a check (8 atoms, 10×10×10 k-mesh): 2.0 min on 4 vCPUs (Intel Xeon).", "r²SCAN+rVV10 single point (8 atoms, 432 k-points): 12 s on 16 vCPUs (Intel Xeon).", "Together these used 28 vCPU-minutes."]}}